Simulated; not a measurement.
{"formula": "Na4SeO5", "space_group": "I4", "property": "refractive index and optical absorption", "method": {"name": "r²SCAN by independent particles, moved to HSE06's gap, without excitons, local fields, phonons or spin–orbit coupling", "program": "dft", "known_error": "In our tests on 54 crystals with direct gaps over 1.2 eV, it missed the refractive index measured below the gap by 3% on average, while Abbe numbers were about a quarter too high, and absorption near the edge was often only half the measured."}, "notes": ["The onsets share the error of HSE06's gap. In our tests on 150 semiconductors to which it gave 1 to 4 eV, HSE06 missed the measured gap by 0.3 eV on average, and was up to about 1 eV too narrow in ionic ones.", "The remaining notes are on the crystal's structure and ground state.", "The gap in r²SCAN is typically 20 to 30% too narrow, by our tests."], "caution": "The crystal's structure or ground state is in some doubt; see the notes after the results.", "values": {"refractive_index_at_long_wavelengths": 1.67, "electronic_permittivity": 2.8, "refractive_index_at_589_nm": 1.7, "refractive_index_at_589_nm_by_polarisation": {"across c": 1.75, "along c": 1.61}, "birefringence_at_long_wavelengths": 0.116, "birefringence_at_589_nm": 0.131, "abbe_number": 31, "onset_of_direct_absorption_at_1_per_μm_eV": 4.07, "onset_above_band_gap_eV": 0.73, "onset_of_direct_absorption_at_10_per_μm_eV": 4.93, "direct_absorption_at_589_nm_per_μm": 0, "efficiency_of_an_ideal_solar_cell_0.5_μm_thick_by_direct_absorption_percent": 0.2}, "structure": {"cell": {"a": 7.067, "c": 4.869}, "sites": [["Na", "8c", 0.0977, 0.2962, 0], ["Se", "2a", 0, 0, 0.4555], ["O", "2a", 0, 0, 0.1072], ["O", "8c", 0.0728, 0.2373, 0.5207]], "relaxed_in": "r²SCAN", "starting_structure": "a calculated one from the Alexandria database"}, "ground_state": {"method": "r²SCAN", "program": "dft", "energy_above_hull_meV_per_atom": 10, "magnetic_order": "none"}, "notes_on_the_results": {"notes": ["Every transition is moved up by 1.27 eV, which makes the least direct gap 3.58 eV, as in HSE06. The band gap in HSE06 is 3.35 eV, and without phonons nothing is absorbed between the two.", "The transition across r²SCAN's least direct gap, at Γ, is forbidden or nearly so: its Kane energy 2|p|²/m is under 0.01 eV. The first transition at that point whose mean Kane energy is 1 eV or more lies 0.62 eV higher.", "Direct absorption that is under 1 per μm, but can still matter in a thick piece, begins at the least direct gap of 3.58 eV.", "Some polarisation reaches 1 per μm at 3.96 eV, and at 4.40 eV all of them do, a spread of 0.44 eV. By axis, it is first reached at 3.96 eV across c and 4.40 eV along c.", "Up to 11 eV, the mean ε₂, smoothed by 0.1 eV, has peaks of 2.3 at 5.4 eV, 1.4 at 7.2 eV, 1.3 at 8.5 eV and 6.3 at 10.2 eV.", "The remaining notes are on the crystal's structure and ground state.", "The crystal lies 10 meV per atom above another structure of this formula, one from the Materials Project in space group P-1."]}, "run_times": {"this_property": ["HSE06 single point with band energies (10 atoms, 5×5×5 k-mesh, bands at 4 k-points): 42 s on 16 vCPUs (Intel Xeon).", "r²SCAN single point with independent-particle optics (10 atoms, 160 k-points, 80-point k-mesh for the optics, 69 bands, k·p interpolation between the k-points): 37 s on 4 vCPUs (Intel Xeon).", "r²SCAN single point with independent-particle optics (10 atoms, 160 k-points, 1 k-point for the optics, 15 empty bands): 17 s on 4 vCPUs (Intel Xeon).", "Together these used 15 vCPU-minutes."]}}